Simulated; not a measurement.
{"formula": "Na3Nd2ErS6", "space_group": "C2/m", "property": "Bader charges", "method": {"name": "r²SCAN, with Bader's analysis of the density", "program": "our DFT code", "known_error": "In our tests on ten compounds of lanthanides with 4f in the core, our DFT code's charge on the lanthanide was 0.03 to 0.08 e higher than VASP's, and no other element's differed by more."}, "notes": ["A Bader charge is not an oxidation state: in a salt it's usually smaller, and in an alloy it also counts how the atoms share the space.", "Our own script averages the atoms' charges, and gives any maximum of the density on a bond between two like atoms of a non-metal or metalloid to those atoms.", "The remaining notes are on the crystal's structure and ground state.", "Nd and Er are calculated as trivalent, with their 4f electrons held in the core, so those moments and levels are left out. Their PAW files are pslibrary's, regenerated with an added f projector that was set by agreement with VASP.", "The gap in r²SCAN is usually too narrow, but the 4f levels that are left out, above all Pr's and Tb's, can really lie inside a wide gap, and make the real one narrower still."], "values": {"mean_charges_e": {"Na": 0.87, "Nd": 1.96, "Er": 1.98, "S": -1.42}, "mean_basin_volumes_Å3": {"Na": 9.5, "Nd": 18.8, "Er": 14.9, "S": 33.9}}, "structure": {"cell": {"a": 7.034, "b": 12.184, "c": 7.04, "beta": 109.48}, "sites": [["Na", "2a", 0, 0, 0], ["Na", "4g", 0, 0.3336, 0], ["Nd", "4h", 0, 0.1666, 0.5], ["Er", "2d", 0, 0.5, 0.5], ["S", "4i", 0.255, 0, 0.731], ["S", "8j", 0.2387, 0.3388, 0.7326]], "relaxed_in": "r²SCAN", "starting_structure": "a calculated one from the Alexandria database"}, "ground_state": {"method": "r²SCAN", "program": "our DFT code", "energy_above_hull_meV_per_atom": 6, "magnetic_order_without_4f_moments": "none"}, "run_times": {"this_property": ["Our DFT code, r²SCAN single point with Bader charges (12 atoms, 135 k-points): 39 s on 4 vCPUs (Intel Xeon)."]}}